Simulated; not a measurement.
{"formula": "KAgO", "space_group": "I4/mmm", "property": "point defect", "of": {"defect": "O vacancy"}, "method": {"name": "r²SCAN supercell at one k-point, searched from several starting structures in PBEsol, corrected for its size, and set against HSE06's band edges", "program": "VASP 6.6.1, with our DFT code for the band edges and the permittivity, and pydefect 0.10.1 for the correction", "known_error": "Seven anion vacancies' levels were 0.6 eV from measured ones on average; formation energies were 0.5 eV off for Schottky and Frenkel pairs, nearly all in halides, and a like calculation of neutral oxygen vacancies was 0.8 eV off."}, "notes": ["Charges from +2 to 0 were calculated, in a supercell of 48 atoms whose images lie 10.9 Å apart. There, at one mean-value k-point, away from Γ, VASP relaxed five defect structures with PBEsol, and then, with r²SCAN, the best at each charge that the defect held. A relaxation stops, often at its first step in the second functional, once it is predicted to gain under 4 meV more in the first or 8 meV in the second, and that gain is counted. One that runs out of steps may have up to 50 meV left. The size correction (after Kumagai and Oba) uses a static permittivity of 5.0 to 6.3 by axis.", "O₂ is taken as no richer than at 1000 K and 1 bar, and all else is at 0 K.", "The remaining notes are on the crystal's structure and ground state.", "r²SCAN puts Cu's and Ag's filled d levels too high, so such a compound's gap is typically 0.8 to 1.5 eV too narrow, and can close."], "caution": "Some of these results are doubtful; see the notes after them.", "values": {"host_band_gap_eV": 2.94, "stable_charges": [1, 0], "further_charges_may_be_stable": true, "transition_levels": [{"charges": "+1/0", "above_valence_band_eV": 0.71, "below_conduction_band_eV": 2.23}], "formation_energy_with_fermi_level_at_valence_band_top_eV": {"+1": 0.74, "0": 1.45}, "formation_energy_with_fermi_level_in_mid_gap_eV": 1.45, "growth_for_these_energies": {"favours_the_defect": "most", "chemical_potentials_from_elements_at_0_K_eV": {"O": -1.55}, "in_equilibrium_with": ["elemental Ag", "solid K₃AgO₂ from the Materials Project"]}, "opposite_growth": {"chemical_potentials_from_elements_at_0_K_eV": {"O": -1.1}, "in_equilibrium_with": ["O₂ gas at 1000 K and 1 bar"], "adds_to_formation_energy_eV": 0.45}, "unpaired_electrons": {"+1": 1, "0": 0}, "capture_of_a_carrier": {"charge_before": 1, "captures": "electron", "zero_phonon_line_eV": 2.23, "relaxation_energy_eV": 0.33, "mean_phonon_energy_meV": 37, "huang_rhys_factor": 8.8, "classical_barrier_to_nonradiative_capture_eV": 2.74, "emission_peak_if_radiative_eV": 1.9, "emission_width_at_300_K_eV": 0.33}}, "structure": {"cell": {"a": 9.837, "c": 5.447}, "sites": [["K", "8i", 0.3213, 0, 0], ["Ag", "8h", 0.3513, 0.3513, 0], ["O", "8j", 0.2049, 0.5, 0]], "relaxed_in": "r²SCAN", "starting_structure": "a measured one from the Crystallography Open Database"}, "ground_state": {"method": "r²SCAN", "program": "our DFT code", "energy_above_hull_meV_per_atom": 0, "magnetic_order": "none"}, "notes_on_the_results": {"notes": ["Aligned by the mean electrostatic potential, HSE06's valence-band top lies 0.75 eV below r²SCAN's, and its conduction-band bottom 0.31 eV above r²SCAN's, whose gap is 1.88 eV with the supercell's settings. Unless it is said below, a deep level stays put while those edges move, so its depth changes by that edge's shift.", "At a charge of +1, with one unpaired electron and 70% of the atoms' spin on two O and two Ag, its 2 nearest Ag (at first 2.05 Å away) move about 0.05 Å inwards. At a charge of 0, its 2 nearest Ag (at first 2.05 Å away) move about 0.1 Å inwards.", "At a charge of +1 the defect can capture an electron from the conduction-band bottom, which frees 2.23 eV. The atoms then move, by 1.8 amu^½ Å in mass-weighted distance, and give 0.33 eV to phonons, so the emission peaks at 1.90 eV. Of that relaxation, 0.19 eV is the correction for the cell's size, mostly for the ions' polarisation beyond it. The motion and its forces are only those within the cell. By the forces that set off that motion, the phonons' mean energy is 37 meV, and so the Huang–Rhys factor is 8.8. That makes the band 0.26 eV wide at half its height in the cold, and 0.33 eV at 300 K. The two states' parabolas cross 2.7 eV up, which is the classical barrier to capture without light. Any error in HSE06's gap passes into these energies. Stiff modes rule the phonons' mean energy, so the Huang–Rhys factor is a lower bound. In our tests in GaN, this method's emission peaks were 0.15 to 0.9 eV too low.", "No run was made at a negative charge, since the search stops where PBEsol shows no level of the defect's own for more electrons, so such a state isn't ruled out.", "The level (+1/0) lies inside r²SCAN's own valence band, and would leave the gap if it moved with that edge to HSE06's. HSE06 often makes so wide a gap too narrow, by a few tenths of an eV or, in the widest, by over 2 eV, so levels may lie further from one edge or both than is given, and one just inside the true gap may be missed. The edges' error also passes into the formation energies of charged states, and of those with a shallow or localised carrier."]}, "run_times": {"this_property": ["Our DFT code, r²SCAN single point (12 atoms, 45 k-points): 5 s on 4 vCPUs (Intel Xeon).", "Our DFT code, HSE06 single point with band energies (12 atoms, 45 k-points, bands at 2 k-points): 47 s on 16 vCPUs (Intel Xeon).", "Our DFT code, r²SCAN single point with band energies (12 atoms, 81 k-points, bands at 4 k-points): 7 s on 4 vCPUs (Intel Xeon).", "Our DFT code, r²SCAN DFPT Γ-point phonons, permittivity and Born charges with their ground state (12 atoms, 81 k-points, further k-points of its own for the field's response): 36 s on 16 vCPUs (AMD EPYC).", "pydefect, finite-size charge corrections, 5 runs: 2 s each on 4 vCPUs (Intel Xeon), summing to 10 s.", "Its runs, timed or not, include those on the perfect crystal, and any on an element, but not those behind its hull of competing phases."]}}